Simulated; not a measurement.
{"formula": "Cu3Hf3S8", "space_group": "R-3m", "property": "magnetic ground state among collinear orders", "method": {"name": "r²SCAN", "program": "dft", "known_error": "On metals with no moment on V to Ni or in an f shell in our tests, it told rightly whether a magnet has a net moment or is an antiferromagnet in 4 of 7, gave moments to 7 of 18 that have no magnetic order, and made weak magnets' moments several times too large. Its competing phases and elements may have used any of our builds. Put on one zero, their energies agreed within 0.13 meV per atom in nine of ten, but about one magnetic run in fifty ended in another state."}, "notes": ["The moments are spins alone, and a site's is that within a sphere whose radius is about 0.4 of its atom's shortest bond.", "A label such as Cu1 counts that element's sites, in the structure's order.", "The values with spin–orbit coupling rest on a further run, with no atom moved and the spins started along c. All the others leave it out.", "r²SCAN can give a metal moments that are too large, or that the real one lacks, and can choose the wrong order."], "caution": "Some of these results are doubtful; see the notes after them.", "structure": {"cell": {"a": 7.304, "c": 17.658}, "sites": [["Cu", "3a", 0, 0, 0], ["Cu", "6c", 0, 0, 0.3824], ["Hf", "9d", 0.5, 0, 0.5], ["S", "6c", 0, 0, 0.2492], ["S", "18h", 0.1601, 0.8399, 0.084]], "relaxed_in": "r²SCAN", "starting_structure": "a calculated one from the Alexandria database"}, "values": {"magnetic_order": "antiferromagnetic", "kind_of_order_is_decided_in_this_method": true, "net_moment_μB_per_formula_unit": 0.0, "site_moments_μB": {"Cu1": [0.25, -0.25], "Cu2": [0.05, -0.05], "S2": [0.03, -0.03]}, "with_spin_orbit": {"sizes_of_spin_moments_μB": {"Cu": {"from": 0.05, "to": 0.25}}}, "without_it_on_the_same_k_points": {"sizes_of_spin_moments_μB": {"Cu": {"from": 0.05, "to": 0.25}}}, "list_of_orders": [{"order": "the ground state's order (spins opposed in all of the Cu1–Cu1 pairs at 7.24 Å)", "energy_meV_per_magnetic_atom": -16.9}, {"order": "spins opposed in 1/3 of the Cu1–Cu1 pairs at 7.24 Å", "energy_meV_per_magnetic_atom": -11.3}, {"order": "parallel spins", "energy_meV_per_magnetic_atom": 0}, {"order": "no moments", "energy_meV_per_magnetic_atom": 8.4}]}, "ground_state": {"method": "r²SCAN", "program": "dft", "energy_above_hull_meV_per_atom": 23}, "notes_on_the_results": {"notes": ["By their coarse meshes of k-points, the list's energies can be several meV off.", "Spins are opposed in all of the Cu1–Cu1 pairs at 7.24 Å and in none at 7.30 Å. The spins form alternating (001) layers, 5.9 Å apart.", "This is the lowest state found from five collinear starts. The list's distances and energies, per magnetic atom, are from rougher runs with fewer k-points, on the structure relaxed from parallel spins. With the full k-points, and relaxed only where that promised a gain, this state lies 4.7 meV per magnetic atom below parallel spins. Relaxing this order promised next to no gain, so its structure is the one to which the parallel start relaxed. The atoms that count as magnetic here are 1/3 of the Cu."]}}